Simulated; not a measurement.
{"formula": "CeNi2Al3", "space_group": "P6/mmm", "property": "sound speeds, the Debye temperature, and rough estimates of the thermal conductivity", "method": {"name": "Christoffel's equation for sound, starting from the crystal as relaxed in LDA", "program": "dft", "run_in": "LDA", "by_quantity": ["Debye temperature, longitudinal speed of sound, transverse speed of sound: LDA, from the elastic constants"], "in_general": "The elastic constants, from strained cells in the ground state's own method, give the speeds and the Debye temperature. Cahill's model gives the conductivity of a glass, and Slack's formula a rough one for the crystal, with no scattering calculated and the anharmonicity guessed from Poisson's ratio. In our test on 51 measured crystals, with r²SCAN's elastic constants, Slack's was typically off by a factor of 2.6, either way. The ground state's own program gives the stresses. Our own scripts fit the elastic constants to them, and apply the published formulas."}, "structure": {"cell": {"a": 5.187, "c": 3.954}, "sites": [["Ce", "1a", 0, 0, 0], ["Ni", "2c", "1/3", "2/3", 0], ["Al", "3g", 0.5, 0, 0.5]], "relaxed_in": "LDA", "starting_structure": "a calculated one from the Materials Project"}, "values": {"longitudinal_sound_speed_of_a_polycrystal_in_km/s": 6.2, "shear_sound_speed_of_a_polycrystal_in_km/s": 3.58, "Debye_mean_of_the_sound_speeds_in_km/s": 3.97, "highest_sound_speed_in_any_direction_in_km/s": 6.42, "lowest_sound_speed_in_any_direction_in_km/s": 3.4, "acoustic_impedance_of_a_polycrystal_in_MRayl": 37.8, "Debye_temperature_from_the_elastic_constants_in_K": 476, "least_lattice_thermal_conductivity_at_300_K_by_Cahill's_model_in_W/(m_K)": 1.03, "lattice_thermal_conductivity_at_300_K_by_Slack's_formula_in_W/(m_K)": null}, "notes_on_the_results": {"notes": ["Sound, from the elastic constants by the DFT code's LDA: in a polycrystal 6.20 km/s lengthwise and 3.58 in shear, from a bulk modulus of 130 GPa, a shear modulus of 78.3 GPa and a density of 6.10 g/cm³. Its acoustic impedance is 37.8 MRayl.", "The three waves' speeds in km/s are 5.95, 3.84 and 3.44 along a; 6.32, 3.84 and 3.84 along c. Over all directions they range from 3.40 to 6.42.", "Debye temperature: 476 K, from a mean speed of 3.97 km/s, which is over the single crystal's directions and weights the slowest waves most.", "Cahill's model gives 1.03 W/(m K) at 300 K for the conductivity that its lattice would have as a glass, which is roughly the least that it could have.", "In LDA it is a metal, whose electrons carry and scatter heat, so Slack's estimate is left out."]}, "run_times": {"this_calculation": ["LDA relaxation in a fixed cell for the elastic constants, 4 runs (6 atoms, 2,873 k-points): from 3 s (1 step) to 26 s (3 steps) on 16 vCPUs (AMD EPYC), summing to 59 s."]}}